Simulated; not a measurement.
{"formula": "Hf2AgZn3", "space_group": "Fmmm", "property": "Bader charges", "method": {"name": "r²SCAN, with Bader's analysis of the density", "program": "our DFT code", "known_error": "In our tests on over 100 crystals, our DFT code's and VASP's mean charges of an element differed by 0.01 e in the median, and by about 0.3 e at most, in perchlorates, where our DFT code's match a calculation with all the electrons."}, "notes": ["Sites are numbered by element in the order of the structure's list, and are given only where an element's atoms differ by 0.05 e or more.", "A Bader charge is not an oxidation state: in a salt it's usually smaller, and in an alloy it also counts how the atoms share the space.", "Our own script averages the atoms' charges, and gives any maximum of the density on a bond between two like atoms of a non-metal or metalloid to those atoms.", "Electrons between the atoms, as in an electride, count as an atom's unless the density has a maximum there.", "The values leave out spin–orbit coupling."], "structure": {"cell": {"a": 6.09, "b": 8.811, "c": 15.271}, "sites": [["Hf", "8f", 0.25, 0.25, 0.25], ["Hf", "8g", 0.2499, 0, 0], ["Ag", "8i", 0, 0, 0.1667], ["Zn", "8i", 0, 0, 0.3364], ["Zn", "16m", 0, 0.246, 0.4182]], "relaxed_in": "r²SCAN", "starting_structure": "a calculated one from the Alexandria database"}, "values": {"mean_charges_e": {"Hf": 1.34, "Ag": -1.04, "Zn": -0.55}, "charges_of_unlike_sites_e": {"Zn1": -0.51, "Zn2": -0.57}, "mean_basin_volumes_Å3": {"Hf": 15.7, "Ag": 20.8, "Zn": 16.8}}, "ground_state": {"method": "r²SCAN", "program": "our DFT code", "energy_above_hull_meV_per_atom": 72, "magnetic_order": "none"}, "run_times": {"this_property": ["Our DFT code, r²SCAN single point with Bader charges (12 atoms, 504 k-points): 11 s on 16 vCPUs (AMD EPYC)."]}}